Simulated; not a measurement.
{"series": "Guests between the atoms in GaP (F-43m)", "what_changes": "the guest", "about": "These values are gathered from the members' own records, and the series may have further members that aren't given here. A pair of members is compared in the methods that have both. The methods disagree on it if two put it in opposite orders, each by more than any stated margin, and it's otherwise too close to tell if one is within that margin. Signs are counted likewise. A percentage is null where the mean size is within the margin. Agreement between methods doesn't show that they're right.", "quantities": [{"quantity": "the donor level, at which it stops being positive, in eV below the conduction-band bottom", "methods_and_checks": ["Each member is one guest atom in a supercell at one k-point, corrected for the cell's size, and usually by a larger cell in r²SCAN, which in narrow gaps has four. With VASP its structures were searched for in PBEsol and relaxed in r²SCAN, with rVV10 where that is named. The hybrids HSE06 and DD-RSH-CAM, in our DFT code, start mainly from those and from each other's, and r²SCAN's levels are set against HSE06's band edges, so the three aren't independent. Spin–orbit coupling is left out. Where an element has several sites, members may be on different ones. A value that isn't settled is left out, and the members' own records have further doubts. On 104 measured levels r²SCAN was 14% of the gap off on average, which passed our mark. It missed on 3d metals on a site and in Ge. On 105 measured levels HSE06 was 13% of the gap off on average, which passed our mark. It missed on 3d metals on a site, on interstitials and in Ge. On 98 measured levels DD-RSH-CAM was 16% of the gap off on average, which passed our mark. It missed on 3d metals on a site, on interstitials, in Ge, on single acceptors, on interstitial hydrogen and on 3d metals. The tests of the method as it's run here weren't blind: the calculation, and our rules for which values count, were refined after results on those cases had been seen, though nothing was fitted to them. In earlier blind tests against measurement, all three passed our mark on hydrogen and missed it on single donors, and r²SCAN passed it on 3d metals and missed it on single acceptors. A level in the gap is never negative, so the tally of signs says nothing here."], "members": [{"member": "H", "note": "It is (+1/−1) in each method.", "r²SCAN": 0.98, "HSE06": 0.97, "DD-RSH-CAM": 1.0}, {"member": "Li", "note": "A hydrogen-like model gives it in each method.", "r²SCAN": 0.03, "HSE06": 0.03, "DD-RSH-CAM": 0.03}, {"member": "B", "note": "It is (+1/−1) in HSE06 and DD-RSH-CAM. It was also given starting structures that our other runs suggested, which other members may have lacked. At a charge of −3 it has taken one P's site in r²SCAN, so the atom without a site is the host's.", "r²SCAN": 0.79, "HSE06": 0.8, "DD-RSH-CAM": 0.81}, {"member": "C", "note": "At a charge of −2 it has taken one P's site in r²SCAN, so the atom without a site is the host's.", "r²SCAN": 1.32, "HSE06": 1.3, "DD-RSH-CAM": 1.28}, {"member": "N", "r²SCAN": 1.93, "HSE06": 1.81, "DD-RSH-CAM": 1.8}, {"member": "O", "note": "None is counted, though there may be one, in each method."}, {"member": "F", "note": "It is (+1/−1) in each method.", "r²SCAN": 1.76, "HSE06": 1.68, "DD-RSH-CAM": 1.69}, {"member": "Na", "note": "A hydrogen-like model gives it in each method.", "r²SCAN": 0.03, "HSE06": 0.03, "DD-RSH-CAM": 0.03}, {"member": "Mg", "note": "It is (+2/0) in each method. It was also given starting structures that our other runs suggested, which other members may have lacked. At a charge of 0 it has taken one Ga's site in r²SCAN, so the atom without a site is the host's.", "r²SCAN": 0.68, "HSE06": 0.64, "DD-RSH-CAM": 0.61}, {"member": "Al", "note": "It is (+1/−1) in each method. It was also given starting structures that our other runs suggested, which other members may have lacked. At a charge of +1 and −1 it has taken one Ga's site in r²SCAN, so the atom without a site is the host's.", "r²SCAN": 0.51, "HSE06": 0.47, "DD-RSH-CAM": 0.46}, {"member": "Si", "note": "It is (+2/0) in each method. It was also given starting structures that our other runs suggested, which other members may have lacked. At a charge of +3 it has taken one Ga's site in r²SCAN, so the atom without a site is the host's. At a charge of 0 and −2 it has taken one P's site in r²SCAN, so the atom without a site is the host's.", "r²SCAN": 1.26, "HSE06": 1.2, "DD-RSH-CAM": 1.11}, {"member": "Cl", "note": "It is (+1/−1) in each method.", "r²SCAN": 0.64, "HSE06": 0.65, "DD-RSH-CAM": 0.68}, {"member": "Ar", "note": "It is (+2/0) in each method. Its charges are probably the host's.", "r²SCAN": 1.59, "HSE06": 1.59, "DD-RSH-CAM": 1.57}, {"member": "K", "note": "None is counted, though there may be one, in each method."}, {"member": "Ti", "r²SCAN": 0.33, "HSE06": 0.18, "DD-RSH-CAM": 0.14}, {"member": "Cr", "note": "A spread carrier makes it less sure in DD-RSH-CAM.", "r²SCAN": 0.26, "HSE06": 0.06, "DD-RSH-CAM": 0.05}, {"member": "Mn", "r²SCAN": 0.62, "HSE06": 0.34, "DD-RSH-CAM": 0.2}, {"member": "Fe", "note": "A spread carrier makes it less sure in DD-RSH-CAM. It was also given starting structures that our other runs suggested, which other members may have lacked.", "r²SCAN": 0.89, "HSE06": 0.5, "DD-RSH-CAM": 0.06}, {"member": "Co", "note": "It isn't settled in DD-RSH-CAM.", "r²SCAN": 0.87, "HSE06": 0.41}, {"member": "Ni", "r²SCAN": 1.79, "HSE06": 1.53, "DD-RSH-CAM": 0.1}, {"member": "Cu", "note": "It is (+1/−1) in r²SCAN and HSE06. A spread carrier makes it less sure in DD-RSH-CAM. It was also given starting structures that our other runs suggested, which other members may have lacked.", "r²SCAN": 0.31, "HSE06": 0.18, "DD-RSH-CAM": 0.13}, {"member": "Zn", "note": "It is (+2/0) in HSE06 and DD-RSH-CAM. It isn't settled in r²SCAN. It was also given starting structures that our other runs suggested, which other members may have lacked. At a charge of 0 it has taken one Ga's site in r²SCAN, so the atom without a site is the host's.", "HSE06": 0.99, "DD-RSH-CAM": 0.92}, {"member": "As", "note": "It was also given starting structures that our other runs suggested, which other members may have lacked. At a charge of +1, 0 and −1 it has taken one P's site in r²SCAN, so the atom without a site is the host's.", "r²SCAN": 1.22, "HSE06": 1.18, "DD-RSH-CAM": 1.18}, {"member": "Mo", "r²SCAN": 1.3, "HSE06": 1.25, "DD-RSH-CAM": 1.22}, {"member": "Ru", "r²SCAN": 1.33, "HSE06": 1.31, "DD-RSH-CAM": 1.38}, {"member": "Pd", "note": "None is counted, though there may be one, in r²SCAN and DD-RSH-CAM.", "HSE06": 2.16}, {"member": "Ag", "note": "It is (+1/−1) in r²SCAN. It isn't settled in HSE06 and DD-RSH-CAM.", "r²SCAN": 0.44}, {"member": "Ta", "r²SCAN": 0.86, "HSE06": 0.79, "DD-RSH-CAM": 0.78}, {"member": "W", "note": "It was also given starting structures that our other runs suggested, which other members may have lacked.", "r²SCAN": 1.22, "HSE06": 1.16, "DD-RSH-CAM": 1.17}, {"member": "Pt", "r²SCAN": 1.81, "HSE06": 1.88, "DD-RSH-CAM": 1.9}, {"member": "Au", "note": "It is (+1/−1) in HSE06 and DD-RSH-CAM.", "r²SCAN": 0.79, "HSE06": 0.71, "DD-RSH-CAM": 0.7}], "agreement": {"margin": 0.05, "all methods": {"on_each_member's_sign": {"agree": 24, "disagree": 0, "too_close_to_tell": 3}, "on_each_pair's_order": {"agree": 286, "disagree": 31, "too_close_to_tell": 33}}, "r²SCAN against HSE06": {"on_each_member's_sign": {"agree": 24, "disagree": 0, "too_close_to_tell": 2}, "on_each_pair's_order": {"agree": 290, "disagree": 12, "too_close_to_tell": 23}, "mean_difference": 0.095, "mean_absolute_difference_as_percent_of_the_mean_size": 11.7, "mean_absolute_difference_in_changes_between_members_as_percent_of_their_mean_size": 19.6}, "DD-RSH-CAM against HSE06": {"on_each_member's_sign": {"agree": 23, "disagree": 0, "too_close_to_tell": 3}, "on_each_pair's_order": {"agree": 283, "disagree": 18, "too_close_to_tell": 24}, "mean_difference": -0.0858, "mean_absolute_difference_as_percent_of_the_mean_size": 11.1, "mean_absolute_difference_in_changes_between_members_as_percent_of_their_mean_size": 26.7}}}, {"quantity": "the acceptor level, at which it turns negative, in eV above the valence-band top", "methods_and_checks": ["Each member is one guest atom in a supercell at one k-point, corrected for the cell's size, and usually by a larger cell in r²SCAN, which in narrow gaps has four. With VASP its structures were searched for in PBEsol and relaxed in r²SCAN, with rVV10 where that is named. The hybrids HSE06 and DD-RSH-CAM, in our DFT code, start mainly from those and from each other's, and r²SCAN's levels are set against HSE06's band edges, so the three aren't independent. Spin–orbit coupling is left out. Where an element has several sites, members may be on different ones. A value that isn't settled is left out, and the members' own records have further doubts. On 104 measured levels r²SCAN was 14% of the gap off on average, which passed our mark. It missed on 3d metals on a site and in Ge. On 105 measured levels HSE06 was 13% of the gap off on average, which passed our mark. It missed on 3d metals on a site, on interstitials and in Ge. On 98 measured levels DD-RSH-CAM was 16% of the gap off on average, which passed our mark. It missed on 3d metals on a site, on interstitials, in Ge, on single acceptors, on interstitial hydrogen and on 3d metals. The tests of the method as it's run here weren't blind: the calculation, and our rules for which values count, were refined after results on those cases had been seen, though nothing was fitted to them. In earlier blind tests against measurement, all three passed our mark on hydrogen and missed it on single donors, and r²SCAN passed it on 3d metals and missed it on single acceptors. A level in the gap is never negative, so the tally of signs says nothing here."], "members": [{"member": "H", "note": "It is (+1/−1) in each method.", "r²SCAN": 1.27, "HSE06": 1.29, "DD-RSH-CAM": 1.31}, {"member": "Li", "note": "None was found in each method."}, {"member": "B", "note": "It is (+1/−1) in HSE06 and DD-RSH-CAM. It was also given starting structures that our other runs suggested, which other members may have lacked. At a charge of −3 it has taken one P's site in r²SCAN, so the atom without a site is the host's.", "r²SCAN": 1.47, "HSE06": 1.46, "DD-RSH-CAM": 1.5}, {"member": "C", "note": "At a charge of −2 it has taken one P's site in r²SCAN, so the atom without a site is the host's.", "r²SCAN": 1.47, "HSE06": 1.51, "DD-RSH-CAM": 1.59}, {"member": "N", "r²SCAN": 1.41, "HSE06": 1.44, "DD-RSH-CAM": 1.54}, {"member": "O", "note": "It is (0/−2) in each method.", "r²SCAN": 2.01, "HSE06": 2.06, "DD-RSH-CAM": 2.09}, {"member": "F", "note": "It is (+1/−1) in each method.", "r²SCAN": 0.5, "HSE06": 0.58, "DD-RSH-CAM": 0.62}, {"member": "Na", "note": "None was found in each method."}, {"member": "Mg", "note": "None was found in each method. It was also given starting structures that our other runs suggested, which other members may have lacked. At a charge of 0 it has taken one Ga's site in r²SCAN, so the atom without a site is the host's."}, {"member": "Al", "note": "It is (+1/−1) in each method. It was also given starting structures that our other runs suggested, which other members may have lacked. At a charge of +1 and −1 it has taken one Ga's site in r²SCAN, so the atom without a site is the host's.", "r²SCAN": 1.75, "HSE06": 1.79, "DD-RSH-CAM": 1.85}, {"member": "Si", "note": "It is (0/−2) in each method. It was also given starting structures that our other runs suggested, which other members may have lacked. At a charge of +3 it has taken one Ga's site in r²SCAN, so the atom without a site is the host's. At a charge of 0 and −2 it has taken one P's site in r²SCAN, so the atom without a site is the host's.", "r²SCAN": 1.73, "HSE06": 1.75, "DD-RSH-CAM": 1.82}, {"member": "Cl", "note": "It is (+1/−1) in each method.", "r²SCAN": 1.62, "HSE06": 1.61, "DD-RSH-CAM": 1.64}, {"member": "Ar", "note": "None was found in each method. Its charges are probably the host's."}, {"member": "K", "note": "None is counted, though there may be one, in each method."}, {"member": "Ti", "note": "None was found in HSE06 and DD-RSH-CAM.", "r²SCAN": 2.23}, {"member": "Cr", "note": "None was found in HSE06 and DD-RSH-CAM.", "r²SCAN": 2.25}, {"member": "Mn", "note": "None was found in each method."}, {"member": "Fe", "note": "None was found in each method. It was also given starting structures that our other runs suggested, which other members may have lacked."}, {"member": "Co", "note": "None is counted, though there may be one, in DD-RSH-CAM.", "r²SCAN": 1.68, "HSE06": 2.23}, {"member": "Ni", "note": "None was found in each method."}, {"member": "Cu", "note": "It is (+1/−1) in r²SCAN and HSE06. A spread carrier makes it less sure in DD-RSH-CAM. It was also given starting structures that our other runs suggested, which other members may have lacked.", "r²SCAN": 1.95, "HSE06": 2.08}, {"member": "Zn", "note": "None is counted, though there may be one, in HSE06 and DD-RSH-CAM. It isn't settled in r²SCAN. It was also given starting structures that our other runs suggested, which other members may have lacked. At a charge of 0 it has taken one Ga's site in r²SCAN, so the atom without a site is the host's."}, {"member": "As", "note": "It was also given starting structures that our other runs suggested, which other members may have lacked. At a charge of +1, 0 and −1 it has taken one P's site in r²SCAN, so the atom without a site is the host's.", "r²SCAN": 1.38, "HSE06": 1.36, "DD-RSH-CAM": 1.38}, {"member": "Mo", "note": "None was found in each method."}, {"member": "Ru", "note": "It is (0/−2) in each method.", "r²SCAN": 1.83, "HSE06": 1.95, "DD-RSH-CAM": 2.14}, {"member": "Pd", "note": "None is counted, though there may be one, in each method."}, {"member": "Ag", "note": "It is (+1/−1) in r²SCAN. It isn't settled in HSE06 and DD-RSH-CAM.", "r²SCAN": 1.82}, {"member": "Ta", "r²SCAN": 1.86, "HSE06": 1.94, "DD-RSH-CAM": 1.97}, {"member": "W", "note": "None was found in each method. It was also given starting structures that our other runs suggested, which other members may have lacked."}, {"member": "Pt", "note": "None is counted, though there may be one, in each method."}, {"member": "Au", "note": "It is (+1/−1) in HSE06 and DD-RSH-CAM.", "r²SCAN": 1.5, "HSE06": 1.55, "DD-RSH-CAM": 1.61}]}, {"quantity": "formation energy from the elements at 0 K, with the Fermi level in mid-gap, in eV", "methods_and_checks": ["The guest comes from its element at 0 K, and any atom that it replaces returns to its own, so no compound limits their chemical potentials. The Fermi level is in the middle of HSE06's gap, and each method has its own lowest charge there. The elements have r²SCAN's structures and magnetic orders in each method, but for weak moments and moves worth under 0.05 eV, and any change that r²SCAN found in a larger supercell is added in each. Unless it's noted otherwise, the r²SCAN and rev-vdW-DF2 values are VASP's, shifted by our DFT code's difference from it on single points in r²SCAN. The HSE06 value comes from the same code and supercells as its levels, with no dispersion forces. The rev-vdW-DF2 value comes from single points in VASP on r²SCAN's structures and spins, at each charge within 0.5 eV of the lowest in r²SCAN. HSE06's and rev-vdW-DF2's formation energies haven't been checked against measurements."], "members": [{"member": "H", "r²SCAN": 1.61, "HSE06": 1.61, "rev-vdW-DF2": 1.64}, {"member": "Li", "r²SCAN": -0.08, "HSE06": -0.07, "rev-vdW-DF2": 0.0}, {"member": "B", "note": "It was also given starting structures that our other runs suggested, which other members may have lacked. At a charge of −3 it has taken one P's site in r²SCAN, so the atom without a site is the host's.", "r²SCAN": 4.07, "HSE06": 4.2, "rev-vdW-DF2": 3.98}, {"member": "C", "note": "At a charge of −2 it has taken one P's site in r²SCAN, so the atom without a site is the host's.", "r²SCAN": 4.72, "HSE06": 4.89, "rev-vdW-DF2": 4.76}, {"member": "N", "r²SCAN": 2.49, "HSE06": 2.76, "rev-vdW-DF2": 2.48}, {"member": "O", "r²SCAN": -1.32, "HSE06": -1.12, "rev-vdW-DF2": -1.37}, {"member": "F", "r²SCAN": -2.01, "HSE06": -1.74, "rev-vdW-DF2": -2.05}, {"member": "Na", "r²SCAN": 1.29, "HSE06": 1.46, "rev-vdW-DF2": 1.45}, {"member": "Mg", "note": "It was also given starting structures that our other runs suggested, which other members may have lacked. At a charge of 0 it has taken one Ga's site in r²SCAN, so the atom without a site is the host's.", "r²SCAN": 1.94, "HSE06": 1.99, "rev-vdW-DF2": 2.04}, {"member": "Al", "note": "It was also given starting structures that our other runs suggested, which other members may have lacked. At a charge of +1 and −1 it has taken one Ga's site in r²SCAN, so the atom without a site is the host's.", "r²SCAN": 3.02, "HSE06": 3.04, "rev-vdW-DF2": 2.69}, {"member": "Si", "note": "It was also given starting structures that our other runs suggested, which other members may have lacked. At a charge of +3 it has taken one Ga's site in r²SCAN, so the atom without a site is the host's. At a charge of 0 and −2 it has taken one P's site in r²SCAN, so the atom without a site is the host's.", "r²SCAN": 4.51, "HSE06": 4.58, "rev-vdW-DF2": 4.17}, {"member": "Cl", "r²SCAN": 2.42, "HSE06": 2.57, "rev-vdW-DF2": 2.11}, {"member": "Ar", "note": "Its charges are probably the host's.", "r²SCAN": 5.9, "HSE06": 5.99, "rev-vdW-DF2": 5.45}, {"member": "K", "r²SCAN": 3.66, "HSE06": 3.86, "rev-vdW-DF2": 3.46}, {"member": "Ti", "note": "HSE06's value rests on elemental Ti, and a hybrid is poorly suited to a metal with partly filled d bands.", "r²SCAN": 1.79, "HSE06": 1.62, "rev-vdW-DF2": 2.07}, {"member": "Cr", "note": "HSE06's value rests on elemental Cr, and a hybrid is poorly suited to a magnetic metal.", "r²SCAN": 2.09, "HSE06": 1.78, "rev-vdW-DF2": 2.53}, {"member": "Mn", "note": "The charge in mid-gap is +1 in r²SCAN, +2 in HSE06, +1 in rev-vdW-DF2. HSE06's value rests on elemental Mn, and a hybrid is poorly suited to a magnetic metal.", "r²SCAN": 2.06, "HSE06": 1.66, "rev-vdW-DF2": 2.34}, {"member": "Fe", "note": "HSE06's value rests on elemental Fe, and a hybrid is poorly suited to a magnetic metal. It was also given starting structures that our other runs suggested, which other members may have lacked.", "r²SCAN": 2.5, "HSE06": 2.06, "rev-vdW-DF2": 2.65}, {"member": "Co", "note": "The charge in mid-gap is +1 in r²SCAN, +1 in HSE06, 0 in rev-vdW-DF2. HSE06's value rests on elemental Co, and a hybrid is poorly suited to a magnetic metal.", "r²SCAN": 2.13, "HSE06": 1.43, "rev-vdW-DF2": 2.3}, {"member": "Ni", "note": "HSE06's value rests on elemental Ni, and a hybrid is poorly suited to a magnetic metal.", "r²SCAN": 1.4, "HSE06": 1.21, "rev-vdW-DF2": 1.33}, {"member": "Cu", "note": "It was also given starting structures that our other runs suggested, which other members may have lacked.", "r²SCAN": 1.79, "HSE06": 1.56, "rev-vdW-DF2": 1.81}, {"member": "Zn", "note": "It was also given starting structures that our other runs suggested, which other members may have lacked. At a charge of 0 it has taken one Ga's site in r²SCAN, so the atom without a site is the host's.", "HSE06": 2.9}, {"member": "As", "note": "It was also given starting structures that our other runs suggested, which other members may have lacked. At a charge of +1, 0 and −1 it has taken one P's site in r²SCAN, so the atom without a site is the host's.", "r²SCAN": 4.06, "HSE06": 4.11, "rev-vdW-DF2": 3.87}, {"member": "Mo", "note": "HSE06's value rests on elemental Mo, and a hybrid is poorly suited to a metal with partly filled d bands.", "r²SCAN": 3.65, "HSE06": 3.56, "rev-vdW-DF2": 3.62}, {"member": "Ru", "note": "HSE06's value rests on elemental Ru, and a hybrid is poorly suited to a metal with partly filled d bands.", "r²SCAN": 3.06, "HSE06": 2.68, "rev-vdW-DF2": 3.31}, {"member": "Pd", "note": "HSE06's value rests on elemental Pd, and a hybrid is poorly suited to a metal with partly filled d bands.", "r²SCAN": 1.41, "HSE06": 1.04, "rev-vdW-DF2": 1.39}, {"member": "Ag", "r²SCAN": 2.79, "HSE06": 2.7, "rev-vdW-DF2": 2.75}, {"member": "Ta", "note": "HSE06's value rests on elemental Ta, and a hybrid is poorly suited to a metal with partly filled d bands.", "r²SCAN": 4.24, "HSE06": 4.21, "rev-vdW-DF2": 4.3}, {"member": "W", "note": "HSE06's value rests on elemental W, and a hybrid is poorly suited to a metal with partly filled d bands. It was also given starting structures that our other runs suggested, which other members may have lacked.", "r²SCAN": 4.98, "HSE06": 5.02, "rev-vdW-DF2": 4.87}, {"member": "Pt", "note": "HSE06's value rests on elemental Pt, and a hybrid is poorly suited to a metal with partly filled d bands.", "r²SCAN": 2.01, "HSE06": 1.79, "rev-vdW-DF2": 2.11}, {"member": "Au", "r²SCAN": 3.17, "HSE06": 3.19, "rev-vdW-DF2": 3.18}], "agreement": {"margin": 0.1, "all methods": {"on_each_member's_sign": {"agree": 29, "disagree": 0, "too_close_to_tell": 1}, "on_each_pair's_order": {"agree": 385, "disagree": 19, "too_close_to_tell": 31}}, "r²SCAN against HSE06": {"on_each_member's_sign": {"agree": 29, "disagree": 0, "too_close_to_tell": 1}, "on_each_pair's_order": {"agree": 399, "disagree": 9, "too_close_to_tell": 27}, "mean_difference": 0.057, "mean_absolute_difference_as_percent_of_the_mean_size": 7.0, "mean_absolute_difference_in_changes_between_members_as_percent_of_their_mean_size": 13.6}, "rev-vdW-DF2 against HSE06": {"on_each_member's_sign": {"agree": 29, "disagree": 0, "too_close_to_tell": 1}, "on_each_pair's_order": {"agree": 389, "disagree": 17, "too_close_to_tell": 29}, "mean_difference": 0.0533, "mean_absolute_difference_as_percent_of_the_mean_size": 11.5, "mean_absolute_difference_in_changes_between_members_as_percent_of_their_mean_size": 22.4}}}, {"quantity": "its charge with the Fermi level in mid-gap", "methods_and_checks": ["Each member is one guest atom in a supercell at one k-point, corrected for the cell's size, and usually by a larger cell in r²SCAN, which in narrow gaps has four. With VASP its structures were searched for in PBEsol and relaxed in r²SCAN, with rVV10 where that is named. The hybrids HSE06 and DD-RSH-CAM, in our DFT code, start mainly from those and from each other's, and r²SCAN's levels are set against HSE06's band edges, so the three aren't independent. Spin–orbit coupling is left out. Where an element has several sites, members may be on different ones. A value that isn't settled is left out, and the members' own records have further doubts. On 104 measured levels r²SCAN was 14% of the gap off on average, which passed our mark. It missed on 3d metals on a site and in Ge. On 105 measured levels HSE06 was 13% of the gap off on average, which passed our mark. It missed on 3d metals on a site, on interstitials and in Ge. On 98 measured levels DD-RSH-CAM was 16% of the gap off on average, which passed our mark. It missed on 3d metals on a site, on interstitials, in Ge, on single acceptors, on interstitial hydrogen and on 3d metals. The tests of the method as it's run here weren't blind: the calculation, and our rules for which values count, were refined after results on those cases had been seen, though nothing was fitted to them. In earlier blind tests against measurement, all three passed our mark on hydrogen and missed it on single donors, and r²SCAN passed it on 3d metals and missed it on single acceptors. In the tallies, a charge of 0 or two equal charges count as too close to tell."], "members": [{"member": "H", "r²SCAN": 1.0, "HSE06": 1.0, "DD-RSH-CAM": 1.0}, {"member": "Li", "r²SCAN": 1.0, "HSE06": 1.0, "DD-RSH-CAM": 1.0}, {"member": "B", "note": "It was also given starting structures that our other runs suggested, which other members may have lacked. At a charge of −3 it has taken one P's site in r²SCAN, so the atom without a site is the host's.", "r²SCAN": 1.0, "HSE06": 1.0, "DD-RSH-CAM": 1.0}, {"member": "C", "note": "At a charge of −2 it has taken one P's site in r²SCAN, so the atom without a site is the host's.", "r²SCAN": 0.0, "HSE06": 0.0, "DD-RSH-CAM": 0.0}, {"member": "N", "r²SCAN": 0.0, "HSE06": 0.0, "DD-RSH-CAM": 0.0}, {"member": "O", "r²SCAN": 0.0, "HSE06": 0.0, "DD-RSH-CAM": 0.0}, {"member": "F", "r²SCAN": -1.0, "HSE06": -1.0, "DD-RSH-CAM": -1.0}, {"member": "Na", "r²SCAN": 1.0, "HSE06": 1.0, "DD-RSH-CAM": 1.0}, {"member": "Mg", "note": "It was also given starting structures that our other runs suggested, which other members may have lacked. At a charge of 0 it has taken one Ga's site in r²SCAN, so the atom without a site is the host's.", "r²SCAN": 2.0, "HSE06": 2.0, "DD-RSH-CAM": 2.0}, {"member": "Al", "note": "It was also given starting structures that our other runs suggested, which other members may have lacked. At a charge of +1 and −1 it has taken one Ga's site in r²SCAN, so the atom without a site is the host's.", "r²SCAN": 1.0, "HSE06": 1.0, "DD-RSH-CAM": 1.0}, {"member": "Si", "note": "It was also given starting structures that our other runs suggested, which other members may have lacked. At a charge of +3 it has taken one Ga's site in r²SCAN, so the atom without a site is the host's. At a charge of 0 and −2 it has taken one P's site in r²SCAN, so the atom without a site is the host's.", "r²SCAN": 0.0, "HSE06": 0.0, "DD-RSH-CAM": 2.0}, {"member": "Cl", "r²SCAN": 1.0, "HSE06": 1.0, "DD-RSH-CAM": 1.0}, {"member": "Ar", "note": "Its charges are probably the host's.", "r²SCAN": 0.0, "HSE06": 0.0, "DD-RSH-CAM": 0.0}, {"member": "K", "r²SCAN": 1.0, "HSE06": 1.0, "DD-RSH-CAM": 1.0}, {"member": "Ti", "r²SCAN": 1.0, "HSE06": 1.0, "DD-RSH-CAM": 1.0}, {"member": "Cr", "r²SCAN": 1.0, "HSE06": 1.0, "DD-RSH-CAM": 1.0}, {"member": "Mn", "r²SCAN": 1.0, "HSE06": 2.0, "DD-RSH-CAM": 2.0}, {"member": "Fe", "note": "It was also given starting structures that our other runs suggested, which other members may have lacked.", "r²SCAN": 1.0, "HSE06": 1.0, "DD-RSH-CAM": 1.0}, {"member": "Co", "r²SCAN": 1.0, "HSE06": 1.0}, {"member": "Ni", "r²SCAN": 0.0, "HSE06": 0.0, "DD-RSH-CAM": 1.0}, {"member": "Cu", "note": "It was also given starting structures that our other runs suggested, which other members may have lacked.", "r²SCAN": 1.0, "HSE06": 1.0, "DD-RSH-CAM": 1.0}, {"member": "Zn", "note": "It was also given starting structures that our other runs suggested, which other members may have lacked. At a charge of 0 it has taken one Ga's site in r²SCAN, so the atom without a site is the host's.", "HSE06": 2.0, "DD-RSH-CAM": 2.0}, {"member": "As", "note": "It was also given starting structures that our other runs suggested, which other members may have lacked. At a charge of +1, 0 and −1 it has taken one P's site in r²SCAN, so the atom without a site is the host's.", "r²SCAN": 0.0, "HSE06": 0.0, "DD-RSH-CAM": 0.0}, {"member": "Mo", "r²SCAN": 0.0, "HSE06": 0.0, "DD-RSH-CAM": 0.0}, {"member": "Ru", "r²SCAN": 0.0, "HSE06": 0.0, "DD-RSH-CAM": 0.0}, {"member": "Pd", "r²SCAN": 0.0, "HSE06": 0.0, "DD-RSH-CAM": 0.0}, {"member": "Ag", "r²SCAN": 1.0, "HSE06": 1.0, "DD-RSH-CAM": 1.0}, {"member": "Ta", "r²SCAN": 1.0, "HSE06": 1.0, "DD-RSH-CAM": 1.0}, {"member": "W", "note": "It was also given starting structures that our other runs suggested, which other members may have lacked.", "r²SCAN": 0.0, "HSE06": 0.0, "DD-RSH-CAM": 0.0}, {"member": "Pt", "r²SCAN": 0.0, "HSE06": 0.0, "DD-RSH-CAM": 0.0}, {"member": "Au", "r²SCAN": 1.0, "HSE06": 1.0, "DD-RSH-CAM": 1.0}], "agreement": {"all methods": {"on_each_member's_sign": {"agree": 19, "disagree": 0, "too_close_to_tell": 12}, "on_each_pair's_order": {"agree": 244, "disagree": 14, "too_close_to_tell": 206}}, "r²SCAN against HSE06": {"on_each_member's_sign": {"agree": 18, "disagree": 0, "too_close_to_tell": 12}, "on_each_pair's_order": {"agree": 248, "disagree": 0, "too_close_to_tell": 187}, "mean_difference": -0.0333, "mean_absolute_difference_as_percent_of_the_mean_size": 5.0, "mean_absolute_difference_in_changes_between_members_as_percent_of_their_mean_size": 9.5}, "DD-RSH-CAM against HSE06": {"on_each_member's_sign": {"agree": 18, "disagree": 0, "too_close_to_tell": 12}, "on_each_pair's_order": {"agree": 244, "disagree": 14, "too_close_to_tell": 177}, "mean_difference": 0.1, "mean_absolute_difference_as_percent_of_the_mean_size": 14.3, "mean_absolute_difference_in_changes_between_members_as_percent_of_their_mean_size": 25.7}}}, {"quantity": "the distance from the guest to its nearest atom at that charge, in Å", "methods_and_checks": ["It is VASP's, in the first supercell, after a search in PBEsol, and wasn't checked against measurement. Each functional relaxes from the last one's structure, and stops once it's predicted to gain under 8 meV more (16 in r²SCAN, after its first step), so distances may be a few hundredths of an Å off its own minimum, or still the last one's."], "members": [{"member": "H", "r²SCAN": 1.4}, {"member": "Li", "r²SCAN": 2.36}, {"member": "B", "note": "It was also given starting structures that our other runs suggested, which other members may have lacked. At a charge of −3 it has taken one P's site in r²SCAN, so the atom without a site is the host's.", "r²SCAN": 1.86}, {"member": "C", "note": "At a charge of −2 it has taken one P's site in r²SCAN, so the atom without a site is the host's.", "r²SCAN": 1.69}, {"member": "N", "r²SCAN": 1.62}, {"member": "O", "r²SCAN": 1.6}, {"member": "F", "r²SCAN": 2.21}, {"member": "Na", "r²SCAN": 2.53}, {"member": "Mg", "note": "It was also given starting structures that our other runs suggested, which other members may have lacked. At a charge of 0 it has taken one Ga's site in r²SCAN, so the atom without a site is the host's.", "r²SCAN": 2.42}, {"member": "Al", "note": "It was also given starting structures that our other runs suggested, which other members may have lacked. At a charge of +1 and −1 it has taken one Ga's site in r²SCAN, so the atom without a site is the host's."}, {"member": "Si", "note": "It was also given starting structures that our other runs suggested, which other members may have lacked. At a charge of +3 it has taken one Ga's site in r²SCAN, so the atom without a site is the host's. At a charge of 0 and −2 it has taken one P's site in r²SCAN, so the atom without a site is the host's.", "r²SCAN": 2.29}, {"member": "Cl", "r²SCAN": 2.2}, {"member": "Ar", "note": "Its charges are probably the host's.", "r²SCAN": 2.52}, {"member": "K", "r²SCAN": 2.6}, {"member": "Ti", "r²SCAN": 2.53}, {"member": "Cr", "r²SCAN": 2.41}, {"member": "Mn", "r²SCAN": 2.33}, {"member": "Fe", "note": "It was also given starting structures that our other runs suggested, which other members may have lacked.", "r²SCAN": 2.33}, {"member": "Co", "r²SCAN": 2.46}, {"member": "Ni", "r²SCAN": 2.24}, {"member": "Cu", "note": "It was also given starting structures that our other runs suggested, which other members may have lacked.", "r²SCAN": 2.36}, {"member": "As", "note": "It was also given starting structures that our other runs suggested, which other members may have lacked. At a charge of +1, 0 and −1 it has taken one P's site in r²SCAN, so the atom without a site is the host's.", "r²SCAN": 2.38}, {"member": "Mo", "r²SCAN": 2.48}, {"member": "Ru", "r²SCAN": 2.47}, {"member": "Pd", "r²SCAN": 2.39}, {"member": "Ag", "r²SCAN": 2.45}, {"member": "Ta", "r²SCAN": 2.51}, {"member": "W", "note": "It was also given starting structures that our other runs suggested, which other members may have lacked.", "r²SCAN": 2.48}, {"member": "Pt", "r²SCAN": 2.35}, {"member": "Au", "r²SCAN": 2.34}]}]}